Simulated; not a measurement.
{"material": "amorphous SiO₂/largely crystalline HfO₂ with an oxide layer of Ce, at 3.6×10¹⁴ cations/cm²", "family": "thinner and thicker dipole layers between amorphous silica and largely crystalline hafnia", "design": {"dopant": "Ce", "codopant": null, "share": 50, "cations": 4}, "added_cations_1e14_per_cm2": {"Ce": 3.63}, "method": "Learned potentials made this structure. NEP89 quenched the two films, and PET-MAD relaxed them, and then, with every mass set to 25 u, melted the middle of the stack at 5000 K, held it at 3200 K for 4.5 ps, cooled it to 1400 K in 9 ps and then to 100 K, and relaxed it. r²SCAN at 500 eV (PAW, Γ point, dipole correction) then relaxed it for up to 12 steps, towards 0.12 eV/Å. Atoms tagged 0 stayed where the potentials put them, and those tagged 2 moved as one body. The undoped stacks' and crystalline oxides' values were calculated beforehand in the DFT code, with the same PAW files. A threshold shift is the vacuum step of a blank, which is the same stack with a layer of HfO₂, less this stack's. The blank's layer has as many cations as this one. What HSE06 adds to the blank is taken from a blank with eight. No cell was tested for whether bonds still join the silica to the hafnia.", "check_against_measurements": "At this dose the method failed its check. With La, Al and Y, mean shifts from the blank were 0.165 V off, where predicting no shift gives 0.166, though the three came out in the measured order. From the stack with no layer, which wasn't the check's zero, they were 0.05 V off. The measured values were interpolated or scaled from other doses, and the other elements and quantities are unchecked at this one. No measured shift was compared for Ce.", "limits": "There is no silicon channel, gate metal or fixed charge, and the layer was put at the interface by hand. The potentials have no explicit long-range electrostatics. PET-MAD's energies favour large dipoles more than r²SCAN's do, so it probably exaggerates differences between layers. The slab's free faces can set its gap. The melt's height is fixed by an assumed volume for each oxide, which the added thickness mostly repeats.", "note": "This is one small glass. Its step scatters from glass to glass by 0.6 to 1.2 V, depending on the layer, so only the mean of many is a prediction. A state's shares are as the DFT code divides it among the atoms, and another division would give other shares.", "zero_of_the_shifts": "The blank only adds HfO₂ to HfO₂, which should shift nothing, yet its vacuum step lies 0.21 ± 0.05 V from that of the stack with no layer, for an unknown cause. So the zero of these shifts is unsure by about that much, and those from the blank were mostly more negative than the measured ones.", "threshold_shift_of_all_cells_V": {"mean": -0.343, "standard_error": 0.061, "cells": 125, "mean_from_the_stack_with_no_layer": -0.133}, "r2SCAN": {"vacuum_step_hafnia_less_silica_eV": -0.764, "slab_gap_eV": 1.359, "highest_filled_state_shares": {"Si": 0.0, "O": 0.95, "Hf": 0.05, "Ce": 0.0}, "lowest_empty_state_shares": {"Si": 0.0, "O": 0.03, "Hf": 0.0, "Ce": 0.96}, "threshold_shift_V": -0.582, "largest_force_left_eV_per_angstrom": 0.085, "dopants": {"Ce": {"effective_coordination_number": 4.3, "oxygen_bond_angstrom": 2.158, "share_of_its_oxygens_on_Si": 0.5, "share_of_its_oxygens_on_Hf": 0.5}}, "Si_O_Si_bridges": 44, "oxygens_on_one_Si": 8, "O_O_bonds": 0}, "structure_from_the_learned_potentials": {"cell_angstrom": [10.5, 10.5, 28.0], "elements": "Si O Si O O Si Si O Si O O O O Si O Si O O O O Si O Si O O Si Si Si O O O O Si O O Si O O O Si O O O Si O Si O O O O O O O Si Si O O O O O O O Si Si Si O Si O O Si O O Hf Hf Hf Hf Hf O O O Hf Hf O Hf Hf O O O O O O Hf O O O O O O Hf Hf O Hf O O O O O O Hf O O O Hf O Hf O Hf Hf O O O O O Hf O Hf O O O O O Hf Hf O Hf Hf O O O O O O O O O O Ce O Ce O O Ce Ce O O O", "tags": "111100101001000000000101111000010101001010100010101100110001111111110011222122222111221121121212111112121112121222121121221212121221122121112122111111111111", "positions_angstrom": [[7.477, 4.898, 9.061], [4.907, 2.413, 11.729], [0.983, 0.632, 11.813], [2.224, 8.095, 15.324], [0.617, 8.298, 5.72], [5.634, 7.336, 8.401], [5.743, 3.868, 11.443], [6.863, 6.361, 8.85], [8.738, 8.207, 13.05], [8.092, 10.269, 7.796], [0.619, 5.64, 5.856], [4.948, 8.123, 9.637], [3.835, 1.949, 5.23], [0.667, 4.243, 6.686], [4.625, 6.351, 7.575], [8.202, 0.136, 6.202], [4.425, 3.103, 7.471], [7.179, 9.641, 5.39], [0.771, 4.534, 8.284], [8.822, 2.155, 8.431], [4.677, 1.736, 8.31], [6.721, 3.9, 10.114], [8.435, 2.931, 7.064], [2.326, 8.742, 9.657], [6.565, 4.313, 12.735], [3.32, 5.87, 11.243], [3.808, 1.337, 11.105], [1.352, 7.004, 6.316], [7.817, 1.752, 6.079], [5.42, 7.312, 5.228], [9.778, 3.491, 6.364], [10.013, 8.282, 9.617], [3.579, 0.453, 5.873], [7.653, 1.834, 12.871], [2.006, 3.444, 6.253], [3.703, 8.693, 10.511], [9.753, 10.49, 5.722], [1.272, 7.04, 7.949], [3.493, 7.489, 11.604], [5.799, 8.831, 5.795], [4.071, 10.196, 11.119], [2.869, 7.014, 5.767], [2.378, 1.581, 11.89], [7.788, 0.97, 8.845], [6.238, 1.427, 8.634], [0.658, 9.84, 6.218], [8.886, 5.514, 9.65], [2.009, 0.063, 5.663], [0.594, 6.182, 10.43], [0.725, 9.852, 7.827], [8.028, 0.692, 10.434], [6.625, 2.57, 17.219], [3.978, 0.544, 7.451], [3.627, 3.347, 6.076], [9.62, 6.837, 10.344], [0.736, 0.062, 10.319], [5.976, 8.555, 7.388], [4.214, 4.76, 5.477], [7.401, 4.099, 7.587], [2.401, 5.314, 12.437], [8.537, 9.764, 12.572], [3.724, 1.836, 9.593], [7.259, 2.264, 14.439], [1.386, 5.826, 9.068], [8.544, 0.799, 11.999], [4.709, 5.071, 11.182], [0.808, 9.276, 9.334], [7.65, 3.787, 15.084], [4.566, 9.791, 5.312], [4.319, 6.324, 5.972], [10.079, 1.398, 12.119], [2.854, 5.644, 9.683], [6.889, 4.376, 21.24], [9.477, 2.623, 22.338], [4.226, 9.625, 22.331], [2.579, 4.365, 17.399], [9.479, 9.622, 22.336], [8.33, 0.876, 22.764], [5.48, 6.124, 20.755], [2.758, 6.125, 20.951], [1.643, 4.376, 21.242], [5.26, 6.099, 18.518], [7.495, 7.585, 13.874], [10.459, 2.597, 18.657], [9.476, 6.121, 22.338], [5.52, 4.378, 22.715], [9.336, 7.86, 18.892], [1.374, 4.426, 19.105], [0.27, 7.878, 22.704], [3.778, 6.16, 16.981], [9.195, 9.488, 16.897], [1.643, 7.876, 21.235], [4.123, 4.346, 18.746], [8.328, 4.376, 22.766], [1.29, 9.668, 17.159], [0.269, 4.371, 22.712], [9.129, 2.613, 17.134], [9.359, 4.369, 18.875], [2.679, 7.878, 17.439], [2.631, 0.86, 17.476], [4.112, 0.911, 18.896], [6.892, 7.87, 21.236], [2.567, 4.185, 15.257], [2.756, 2.628, 20.954], [6.626, 0.843, 19.091], [4.607, 6.104, 14.172], [3.885, 2.524, 16.903], [0.231, 2.618, 20.756], [5.255, 2.593, 18.626], [8.01, 6.122, 20.944], [6.675, 7.77, 19.042], [5.477, 2.634, 20.755], [6.893, 0.876, 21.236], [2.756, 9.626, 20.943], [10.434, 9.602, 18.655], [5.519, 0.877, 22.703], [7.89, 0.84, 17.296], [5.255, 9.628, 18.624], [8.33, 7.868, 22.764], [6.658, 4.438, 19.015], [8.005, 2.627, 20.95], [3.079, 7.879, 22.762], [1.362, 0.82, 19.123], [4.226, 2.627, 22.341], [1.387, 7.864, 19.056], [1.64, 0.875, 21.237], [9.016, 6.102, 17.055], [3.079, 0.874, 22.762], [6.661, 9.567, 17.171], [0.228, 9.627, 20.751], [5.52, 7.876, 22.707], [7.929, 7.862, 17.427], [7.948, 4.253, 17.35], [3.079, 4.379, 22.772], [4.228, 6.126, 22.34], [10.464, 6.087, 18.597], [5.479, 9.621, 20.748], [5.604, 2.207, 14.492], [9.341, 0.794, 18.806], [2.343, 0.829, 15.33], [0.235, 6.121, 20.757], [1.24, 10.022, 12.936], [0.27, 0.87, 22.71], [8.002, 9.623, 20.954], [10.028, 8.104, 14.037], [4.169, 7.818, 18.872], [2.552, 6.183, 14.414], [1.402, 2.618, 17.286], [6.599, 5.706, 14.375], [3.795, 9.62, 17.18], [1.314, 6.067, 17.076], [0.674, 9.64, 14.961], [3.571, 2.359, 14.605], [8.929, 7.222, 11.739], [7.932, 1.082, 15.295], [6.541, 6.131, 16.858]]}, "structure_after_r2SCAN": {"cell_angstrom": [10.5, 10.5, 28.0], "elements": "Si O Si O O Si Si O Si O O O O Si O Si O O O O Si O Si O O Si Si Si O O O O Si O O Si O O O Si O O O Si O Si O O O O O O O Si Si O O O O O O O Si Si Si O Si O O Si O O Hf Hf Hf Hf Hf O O O Hf Hf O Hf Hf O O O O O O Hf O O O O O O Hf Hf O Hf O O O O O O Hf O O O Hf O Hf O Hf Hf O O O O O Hf O Hf O O O O O Hf Hf O Hf Hf O O O O O O O O O O Ce O Ce O O Ce Ce O O O", "tags": "111100101001000000000101111000010101001010100010101100110001111111110011222122222111221121121212111112121112121222121121221212121221122121112122111111111111", "positions_angstrom": [[7.485, 4.896, 9.038], [4.936, 2.332, 11.708], [1.042, 0.482, 11.806], [2.304, 7.649, 15.195], [0.617, 8.298, 5.72], [5.634, 7.336, 8.401], [5.776, 3.788, 11.405], [6.863, 6.361, 8.85], [8.711, 8.01, 12.991], [8.092, 10.269, 7.796], [0.619, 5.64, 5.856], [4.97, 8.11, 9.643], [3.835, 1.949, 5.23], [0.667, 4.243, 6.686], [4.625, 6.351, 7.575], [8.202, 0.136, 6.202], [4.425, 3.103, 7.471], [7.179, 9.641, 5.39], [0.771, 4.534, 8.284], [8.822, 2.155, 8.431], [4.677, 1.736, 8.31], [6.754, 3.873, 10.085], [8.435, 2.931, 7.064], [2.342, 8.687, 9.651], [6.639, 4.157, 12.688], [3.352, 5.795, 11.199], [3.824, 1.274, 11.082], [1.352, 7.004, 6.316], [7.817, 1.752, 6.079], [5.42, 7.312, 5.228], [9.778, 3.491, 6.364], [10.026, 8.266, 9.616], [3.579, 0.453, 5.873], [7.715, 1.654, 12.81], [2.006, 3.444, 6.253], [3.71, 8.632, 10.516], [9.753, 10.49, 5.722], [1.272, 7.04, 7.949], [3.52, 7.402, 11.58], [5.799, 8.831, 5.795], [4.094, 10.141, 11.111], [2.869, 7.014, 5.767], [2.412, 1.471, 11.918], [7.788, 0.97, 8.845], [6.238, 1.427, 8.634], [0.658, 9.84, 6.218], [8.928, 5.491, 9.535], [2.009, 0.063, 5.663], [0.607, 6.17, 10.42], [0.725, 9.852, 7.827], [8.088, 0.597, 10.402], [6.781, 2.083, 17.083], [3.978, 0.544, 7.451], [3.627, 3.347, 6.076], [9.624, 6.796, 10.282], [0.793, 0.041, 10.28], [5.976, 8.555, 7.388], [4.214, 4.76, 5.477], [7.401, 4.099, 7.587], [2.397, 5.166, 12.327], [8.54, 9.572, 12.522], [3.71, 1.813, 9.589], [7.389, 1.937, 14.403], [1.401, 5.815, 9.059], [8.602, 0.611, 11.963], [4.742, 4.991, 11.163], [0.83, 9.238, 9.314], [7.786, 3.442, 15.028], [4.566, 9.791, 5.312], [4.319, 6.324, 5.972], [10.133, 1.19, 12.183], [2.88, 5.612, 9.641], [7.045, 3.861, 21.092], [9.632, 2.108, 22.191], [4.382, 9.11, 22.184], [2.735, 3.854, 17.288], [9.634, 9.107, 22.188], [8.485, 0.361, 22.616], [5.636, 5.609, 20.608], [2.914, 5.61, 20.803], [1.798, 3.861, 21.095], [5.392, 5.606, 18.412], [7.523, 7.385, 13.896], [10.613, 2.098, 18.515], [9.631, 5.606, 22.19], [5.676, 3.863, 22.567], [9.483, 7.371, 18.74], [1.526, 3.93, 18.946], [0.425, 7.363, 22.557], [3.906, 5.659, 16.871], [9.35, 9.022, 16.747], [1.798, 7.361, 21.087], [4.272, 3.841, 18.625], [8.484, 3.861, 22.619], [1.442, 9.194, 17.031], [0.425, 3.856, 22.565], [9.289, 2.122, 16.991], [9.519, 3.881, 18.723], [2.831, 7.4, 17.318], [2.795, 0.358, 17.366], [4.268, 0.414, 18.764], [7.047, 7.356, 21.089], [2.692, 3.676, 15.134], [2.911, 2.113, 20.807], [6.778, 0.34, 18.931], [4.629, 5.708, 14.11], [4.04, 2.037, 16.769], [0.387, 2.103, 20.609], [5.416, 2.098, 18.494], [8.166, 5.607, 20.797], [6.82, 7.277, 18.895], [5.632, 2.119, 20.608], [7.048, 0.361, 21.089], [2.911, 9.111, 20.796], [10.58, 9.116, 18.524], [5.674, 0.362, 22.556], [8.038, 0.351, 17.16], [5.416, 9.129, 18.484], [8.485, 7.353, 22.616], [6.805, 3.951, 18.861], [8.161, 2.112, 20.802], [3.235, 7.364, 22.614], [1.51, 0.313, 18.98], [4.382, 2.112, 22.193], [1.528, 7.352, 18.896], [1.796, 0.36, 21.089], [9.157, 5.623, 16.898], [3.235, 0.359, 22.615], [6.813, 9.072, 17.024], [0.384, 9.112, 20.603], [5.676, 7.361, 22.56], [8.08, 7.385, 17.29], [8.109, 3.766, 17.212], [3.234, 3.864, 22.624], [4.383, 5.611, 22.193], [10.612, 5.595, 18.444], [5.634, 9.106, 20.6], [5.739, 1.881, 14.451], [9.484, 0.303, 18.669], [2.514, 0.325, 15.215], [0.391, 5.606, 20.61], [1.34, 9.788, 12.828], [0.425, 0.356, 22.563], [8.158, 9.108, 20.807], [10.071, 7.833, 13.876], [4.307, 7.329, 18.743], [2.551, 5.702, 14.39], [1.557, 2.104, 17.142], [6.643, 5.439, 14.374], [3.954, 9.121, 17.039], [1.45, 5.554, 16.887], [0.803, 9.247, 14.852], [3.705, 1.887, 14.509], [8.825, 7.084, 11.642], [8.046, 0.676, 15.156], [6.661, 5.694, 16.728]]}, "run_times": ["melt and quench of 2 cells with the learned potential PET-MAD, 64 runs (156 atoms): 2,606 to 5,207 s each on 4 vCPUs (AMD EPYC, Intel Xeon).", "r²SCAN relaxation, 128 runs (156 atoms): 310 to 4,120 s each on 16 vCPUs (AMD EPYC, Intel Xeon).", "HSE06 single point, 4 runs (156 atoms): 414 to 1,351 s each on 16 vCPUs (AMD EPYC)."]}